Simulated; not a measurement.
{"formula": "Li4NbO4", "space_group": "I4/m", "property": "phonon spectrum", "method": {"name": "harmonic phonons by finite displacements in r²SCAN", "program": "Our DFT code for the forces and phonopy 4.13 for the interpolation, with our own scripts for the force constants and sums", "known_error": "In our tests of r²SCAN, 11 of 136 crystals with a measured structure had an imaginary mode, and in 7 crystals whose lowest mode was at 20i to 73i cm⁻¹, VASP's lay within 9 cm⁻¹ of it."}, "notes": ["The force constants are from frozen waves at 4 distinct wavevectors, on a superlattice that is at least 6 Å across.", "The electrons are smeared by 0.15 eV, which weakens any anomaly that comes from the Fermi surface.", "The zone's boundary is listed only where a wave doubles the cell.", "In a metal an imaginary mode can depend on the functional: in our test on a compound without moments, one of about 70i cm⁻¹ in r²SCAN was a real 75 in PBEsol.", "The k-points can move a metal's low modes far: in our tests a denser mesh raised one by half in one metal, and made a large imaginary one real in another.", "The dispersion's lines are in the reciprocal axes of the conventional cell, and run from Γ up to the wave that doubles the primitive cell. A point with * is interpolated, which is least sure for the lowest branches, and can make a real mode imaginary. On a superlattice under 10 Å across, a low mode with * can be off by half or more, as one was in our test of HfVGe.", "A negative frequency is an imaginary one.", "Wavevectors q are in the reciprocal axes of the conventional cell. After ≡ comes the shortest equivalent one."], "caution": "Some of these results are doubtful; see the notes after them.", "values": {"has_imaginary_modes": true, "most_imaginary_frequency_cm-1": -283, "most_imaginary_at": "q = (1/2, 0, 1/2)", "highest_frequency_cm-1": 764, "optical_frequencies_at_gamma_cm-1": [96, 138, 240, 240, 268, 268, 280, 354, 390, 390, 458, 462, 475, 484, 485, 503, 503, 507, 507, 518, 615, 615, 633, 752], "frequencies_at_zone_boundary_cm-1": {"q = (1/2, 0, 1/2)": [-283, 106, 135, 258, 276, 283, 290, 301, 315, 334, 342, 352, 377, 384, 457, 482, 490, 494, 502, 509, 512, 531, 551, 610, 626, 636, 708], "q = (1/2, 1/2, 0)": [52, 73, 91, 135, 158, 204, 236, 242, 284, 329, 337, 375, 409, 430, 452, 480, 485, 487, 494, 503, 508, 536, 536, 595, 651, 708, 756], "q = (0, 0, 1) ≡ (1, 0, 0)": [54, 153, 155, 155, 156, 166, 166, 301, 330, 330, 330, 360, 396, 426, 426, 487, 487, 494, 494, 499, 508, 513, 532, 678, 678, 698, 709]}, "dispersion_cm-1": {"(ζ, 0, 0)": {"ζ = 0": [0, 0, 0, 96, 138, 240, 240, 268, 268, 280, 354, 390, 390, 458, 462, 475, 484, 485, 503, 503, 507, 507, 518, 615, 615, 633, 752], "ζ = 1/2*": [51, 102, 105, 125, 133, 202, 231, 266, 289, 297, 365, 382, 395, 443, 451, 481, 483, 486, 496, 503, 508, 515, 543, 604, 641, 685, 759], "ζ = 1": [54, 153, 155, 155, 156, 166, 166, 301, 330, 330, 330, 360, 396, 426, 426, 487, 487, 494, 494, 499, 508, 513, 532, 678, 678, 698, 709]}, "(ζ, ζ, 0)": {"ζ = 0": [0, 0, 0, 96, 138, 240, 240, 268, 268, 280, 354, 390, 390, 458, 462, 475, 484, 485, 503, 503, 507, 507, 518, 615, 615, 633, 752], "ζ = 1/4*": [41, 47, 99, 108, 129, 225, 238, 256, 276, 298, 357, 377, 405, 445, 458, 478, 480, 485, 503, 505, 507, 518, 535, 592, 627, 670, 763], "ζ = 1/2": [52, 73, 91, 135, 158, 204, 236, 242, 284, 329, 337, 375, 409, 430, 452, 480, 485, 487, 494, 503, 508, 536, 536, 595, 651, 708, 756]}, "(0, 0, ζ)": {"ζ = 0": [0, 0, 0, 96, 138, 240, 240, 268, 268, 280, 354, 390, 390, 458, 462, 475, 484, 485, 503, 503, 507, 507, 518, 615, 615, 633, 752], "ζ = 1/2*": [-283, 124, 124, 260, 279, 286, 286, 291, 297, 321, 321, 366, 390, 390, 448, 489, 489, 501, 503, 511, 511, 532, 536, 611, 611, 636, 709], "ζ = 1": [54, 153, 155, 155, 156, 166, 166, 301, 330, 330, 330, 360, 396, 426, 426, 487, 487, 494, 494, 499, 508, 513, 532, 678, 678, 698, 709]}}, "density_of_states": {"bin_width_cm-1": 40, "percent_of_modes": [0, 1, 4, 4, 2, 4, 7, 8, 7, 8, 3, 4, 22, 7, 1, 6, 3, 3, 2, 0], "percent_imaginary": 3.2}, "mean_frequency_cm-1": null, "zero_point_energy_meV_per_atom": null, "vibrational_entropy_J_per_K_mol_atoms": null, "isochoric_heat_capacity_J_per_K_mol_atoms": null}, "structure": {"cell": {"a": 7.634, "c": 3.266}, "sites": [["Li", "8h", 0.1573, 0.3345, 0], ["Nb", "2a", 0, 0, 0], ["O", "8h", 0.0797, 0.7587, 0]], "relaxed_in": "r²SCAN", "starting_structure": "a calculated one from the Alexandria database"}, "ground_state": {"method": "r²SCAN", "program": "our DFT code", "energy_above_hull_meV_per_atom": 106, "magnetic_order": "none"}, "notes_on_the_results": {"notes": ["The imaginary modes weren't calculated again with more k-points, although too few can make one where the bands are steep.", "There are imaginary modes at 1 of the 4 wavevectors that were calculated. The lowest calculated mode is 283i cm⁻¹ at q = (1/2, 0, 1/2). It has 93% of its kinetic energy on Nb, and moves the atoms mostly along c. Nb moves furthest. So the crystal, as calculated, would distort at 0 K.", "The sums over the modes don't count as values, since they need every mode to be real. With every imaginary mode, which is 3.2% of all, taken as a real one of the same size, the sums over the zone give a mean frequency of 402 cm⁻¹, a zero-point energy of 74.8 meV per atom, and at 298 K an entropy of 15.5 and a heat capacity of 18.1 J/(K·mol of atoms). The lowest gap in the spectrum runs from 461 to 475 cm⁻¹.", "It's calculated as a metal, without LO–TO splitting, so if the real crystal has a gap, the top of each band of modes may be too low."]}, "run_times": {"this_property": ["Our DFT code, r²SCAN single point (9 atoms, 640 k-points): 13 s on 4 vCPUs (AMD EPYC).", "Our DFT code, r²SCAN single point, 40 runs: from 7 s (9 atoms, 640 k-points) to 35 s (18 atoms, 320 k-points) on 16 vCPUs, summing to 11 min.", "phonopy, phonon spectrum and thermal properties from given force constants (9 atoms): 2 s on 4 vCPUs (Intel Xeon).", "phonopy, phonon density of states from given force constants (9 atoms): 2 s on 4 vCPUs (Intel Xeon).", "phonopy, phonon dispersion from given force constants (9 atoms): 1 s on 4 vCPUs (Intel Xeon).", "Together these used 3.1 vCPU-hours."]}}